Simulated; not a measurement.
{"formula": "Pd2Pt5P2", "space_group": "P-1", "property": "electric field gradients and quadrupole couplings", "method": {"name": "r²SCAN", "program": "dft", "known_error": "In our tests on 74 crystals, 83 quadrupole couplings of various elements lay typically 10% from the measured ones, and within 25% four times in five, though small ones can be far off."}, "notes": ["The gradients are for atoms at rest. Vzz is the tensor's principal value of largest size. A site's number counts its element's sites in the structure's order.", "Spin–orbit coupling is left out, which can move the gradients at and beside Pt. In our tests it moved some heavy elements' by next to nothing, and Bi's in Bi₂Se₃ by over half."], "caution": "Some of these results are doubtful; see the notes after them.", "values": {"sites": {"Pd": {"Vzz_1e21_V_per_m2": null}, "Pt1": {"Vzz_1e21_V_per_m2": null}, "Pt2": {"Vzz_1e21_V_per_m2": null}, "Pt3": {"Vzz_1e21_V_per_m2": null}, "P": {"Vzz_1e21_V_per_m2": -2.33, "asymmetry": 0.79, "Vzz_axis": "towards a neighbouring Pt"}}}, "structure": {"cell": {"a": 5.16, "b": 5.159, "c": 5.783, "alpha": 95.37, "beta": 107.49, "gamma": 107.64}, "sites": [["Pd", "2i", 0.4867, 0.7705, 0.6007], ["Pt", "1a", 0, 0, 0], ["Pt", "2i", 0.0964, 0.2646, 0.6271], ["Pt", "2i", 0.3774, 0.7103, 0.0532], ["P", "2i", 0.1179, 0.4277, 0.2579]], "relaxed_in": "r²SCAN", "starting_structure": "a calculated one from the Alexandria database"}, "ground_state": {"method": "r²SCAN", "program": "dft", "energy_above_hull_meV_per_atom": 84, "magnetic_order": "none"}, "notes_on_the_results": {"notes": ["In 10²¹ V/m², Vzz comes out as −3.16 (asymmetry 0.73) at Pd, +10.5 (asymmetry 0.83) at Pt1, −9.59 (asymmetry 0.44) at Pt2 and +13.5 (asymmetry 0.48) at Pt3. That isn't given as a value, since it's what is left of large parts that cancel, on which our codes have disagreed.", "By Löwdin's projections, P's p orbital along the axis of Vzz holds 1.18 electrons, and the two across it 1.12 each on average. These counts move charge from anions to cations, so they compare only between sites with like neighbours, and to about 0.03 electron. In our tests an imbalance of under 0.2 electron followed the gradient poorly.", "Where the asymmetry is near 1, Vzz's sign and axis say little."]}, "run_times": {"this_property": ["r²SCAN single point with electric field gradients, 2 runs (9 atoms): 56 s (1,540 k-points) and 83 s (3,024 k-points) on 16 vCPUs (Intel Xeon).", "r²SCAN single point (9 atoms, 700 k-points): 20 s on 16 vCPUs (AMD EPYC).", "Together these used 42 vCPU-minutes."]}}